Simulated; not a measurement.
{"formula": "Ba3LaRhO6", "space_group": "R-3c", "property": "band gap", "method": {"name": "HSE06, without phonons or spin–orbit coupling, but for the values that name the coupling", "program": "dft"}, "notes": ["If this gap lies between the filled and the empty d levels of Rh, excitations within that shell can absorb light far below it.", "HSE06's band edges were sought on its k-mesh, at points where the ground state's bands lie at or near their edges, and where its own levels pointed to a narrower gap. So a place that symmetry doesn't fix is usually taken from those bands, and is only rough.", "Coordinates of k are in the reciprocal axes of the conventional cell."], "values": {"band_gap_eV": 3.55, "gap_type": "indirect", "valence_top_at": "zone-boundary point k = (0.5, 0.5, 0)", "conduction_bottom_at": "near k = (0.25, 0.25, 0)", "least_direct_gap_eV": 3.62, "least_direct_gap_at": "near k = (0.25, 0.25, 0)", "band_gap_with_spin_orbit_eV": 3.55}, "structure": {"cell": {"a": 10.356, "c": 11.926}, "sites": [["Ba", "18e", 0.3692, 0, 0.25], ["La", "6a", 0, 0, 0.25], ["Rh", "6b", 0, 0, 0], ["O", "36f", 0.0203, 0.1736, 0.3934]], "relaxed_in": "r²SCAN", "starting_structure": "a guess, made by putting other elements into another crystal's structure, and relaxing or resizing it with learned potentials"}, "ground_state": {"method": "r²SCAN", "program": "dft", "energy_above_hull_meV_per_atom": 0, "band_gap_eV": 2.19, "magnetic_order": "none"}, "notes_on_the_results": {"notes": ["Spin–orbit coupling doesn't change the gap in r²SCAN on this structure, and so is taken not to change HSE06's."], "on_the_method": {"known_error": "In our tests on 13 compounds of Ru, Rh or Os without moments, to which it gave under 2.3 eV, HSE06's gap was always wider than the measured one, by 0.35 eV on average."}}, "run_times": {"this_property": ["HSE06 single point with band energies (22 atoms, 32 k-points, bands at 2 k-points): 44 s on 16 vCPUs (AMD EPYC).", "r²SCAN+SOC single point with band energies (22 atoms, 32 k-points, with a search for the band edges over many further k-points): 22 s on 16 vCPUs (AMD EPYC).", "Together these used 18 vCPU-minutes.", "Of these, the runs added for a study of the band edges with spin–orbit coupling (methods run: r²SCAN+SOC) used 5.9 vCPU-minutes.", "A calculation may also rest on runs that weren't added for it."]}}